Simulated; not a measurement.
{"formula": "La4Cu3Zn", "space_group": "Pmm2", "property": "optical response and colour of a metal", "method": {"name": "r²SCAN", "program": "dft", "known_error": "In our tests on 21 metals, its reflectance near 633 nm missed the measured one by 4 percentage points in the median, but by 19 to 28 in copper, TiN and AuAl₂, and in an earlier test by 38 in VN."}, "notes": ["The spectrum is that of independent particles, without local fields or spin–orbit coupling. The free electrons' damping isn't calculated, but taken as 0.1 eV. The transitions between bands are smeared by 0.1 eV, and their lifetimes, which would smooth peaks and dips, are left out.", "A reflectance is a flat surface's at normal incidence, and the colour is that of its mirror reflection in daylight. They and ε are means over polarisations. The film is free-standing and has that mean ε, and the sunlight is AM1.5G. The sphere is far smaller than the wavelength, and a value for a range is a mean over photon energy.", "r²SCAN puts the filled d bands of Cu too high, so any transitions from them begin too low, in a true metal by some tenths of an eV. r²SCAN misplaces the f levels of La, so the transitions from or to them are unreliable.", "The lowest plasmon is taken as the first energy at which ε₁ rises through zero with an ε₂ under 2, or under 5 if that zero is sharp. The strongest peak of energy loss can lie far higher."], "caution": "The crystal's structure or ground state is in some doubt; see the notes after the results.", "values": {"unscreened_plasma_energy_of_free_electrons_eV": 3.23, "least_unscreened_plasma_energy_over_polarisations_eV": 2.9, "polarisation_of_plasmon_and_onset": "along b", "lowest_plasmon_eV": 6.64, "interband_onset_eV": null, "reflectance_percent": {"450 nm": 50, "550 nm": 65, "633 nm": 65, "650 nm": 65}, "permittivity_at_633_nm": {"ε1": -11, "ε2": 21}, "interband_ε2": {"0.5 eV": 54, "0.75 eV": 44, "1 eV": 43, "1.25 eV": 35, "1.5 eV": 30, "2 eV": 20, "3 eV": 9.1, "5 eV": 5.1}, "plasmonic_quality_−ε1/ε2_at_633_nm": 0.51, "colour_CIELAB": {"L*": 84, "a*": -4, "b*": 12, "C*": 13}, "sunlight_absorbed_by_an_opaque_piece_percent": 37, "daylight_through_a_10_nm_film_percent": 28, "width_of_hyperbolic_range_eV": 0.0, "absorption_of_a_small_sphere_in_water_um2_per_um3": {"400 to 700 nm": 23, "700 to 1350 nm": 4.5}, "mean_interband_ε2_from_800_to_2500_nm": 40}, "structure": {"cell": {"a": 4.485, "b": 4.5, "c": 9.998}, "sites": [["La", "1a", 0, 0, 0], ["La", "1b", 0, 0.5, 0.3088], ["La", "1c", 0.5, 0, 0.4939], ["La", "1d", 0.5, 0.5, 0.7877], ["Cu", "1a", 0, 0, 0.698], ["Cu", "1b", 0, 0.5, 0.5937], ["Cu", "1c", 0.5, 0, 0.2059], ["Zn", "1d", 0.5, 0.5, 0.0961]], "relaxed_in": "r²SCAN", "starting_structure": "a calculated one from the Alexandria database"}, "ground_state": {"method": "r²SCAN", "program": "dft", "energy_above_hull_meV_per_atom": 18, "magnetic_order": "none"}, "notes_on_the_results": {"notes": ["The free electrons' plasma energy is 3.23 eV (3.2 along a, 3.6 along b and 2.9 along c). The plasmon is given for light polarised along b, where the crystal conducts best. That polarisation's ε₁ first rises through zero at 3.52 eV, but with an ε₂ of 6.4 that is too damped to count as a plasmon. The lowest zero that is sharp, or has little loss, is the plasmon at 6.64 eV. By axis, the lowest plasmons are: 6.63 eV (a zero at 0.73 eV is too damped) along a, 6.64 eV (a zero at 3.52 eV is too damped) along b and none under 8 eV (a zero at 0.59 eV is too damped) along c.", "Up to 8 eV, the mean ε₂ of the transitions between bands has a local peak of 3.8 at 7.2 eV. For light polarised along b, the ε₂ of the transitions between bands is already over 1 at 0.3 eV, the lowest energy that is looked at, so no onset is given. A clear window, in which it stays under 1 just above the plasmon, is looked for only where the plasmon lies under 5 eV.", "At 633 nm, by axis, ε is −11 + 18i along a, −6.3 + 15i along b and −15 + 28i along c. Depending on the polarisation, it reflects 66% along a, 59% along b and 70% along c, a contrast of 11 points.", "The absorption of a small sphere of it in water has no strong, clear peak between 0.5 and 5 eV, but rises to 101 μm² per μm³ by 5 eV. The sphere's plasmon needs ε₁ near −3.5 and a small ε₂.", "From 3.52 eV to 4.29 eV, ε₁ is negative for one polarisation and positive for another, and that is the widest of several such stretches. But to count as hyperbolic it has to be larger in size than ε₂ in both, and no such range is 0.05 eV wide. Within that stretch it comes nearest at 3.96 eV, where ε is 0.00 + 7.6i along a, 2.3 + 7.6i along b and −4.7 + 8.5i along c.", "The remaining notes are on the crystal's structure and ground state.", "The crystal's relaxation moved far from the starting structure."]}, "run_times": {"this_property": ["r²SCAN single point with independent-particle optics (8 atoms, 294 k-points, 147-point k-mesh for the optics, 163 bands, k·p interpolation between the k-points): 2.3 min on 4 vCPUs (AMD EPYC)."]}}